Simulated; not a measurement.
{"formula": "Y4RhSn8", "space_group": "Pmm2", "property": "electric field gradients and quadrupole couplings", "method": {"name": "r²SCAN", "program": "dft", "known_error": "In our tests on 74 crystals, 83 quadrupole couplings of various elements lay typically 10% from the measured ones, and within 25% four times in five, though small ones can be far off."}, "notes": ["Spin–orbit coupling is left out, which can move the gradients at and beside Sn. In our tests it moved some heavy elements' by next to nothing, and Bi's in Bi₂Se₃ by over half."], "caution": "Some of these results are doubtful; see the notes after them.", "structure": {"cell": {"a": 4.381, "b": 4.431, "c": 17.034}, "sites": [["Y", "1a", 0, 0, 0], ["Y", "1b", 0, 0.5, 0.4884], ["Y", "1c", 0.5, 0, 0.1983], ["Y", "1d", 0.5, 0.5, 0.7033], ["Rh", "1a", 0, 0, 0.7832], ["Sn", "1a", 0, 0, 0.3442], ["Sn", "1a", 0, 0, 0.6342], ["Sn", "1b", 0, 0.5, 0.1609], ["Sn", "1b", 0, 0.5, 0.8632], ["Sn", "1c", 0.5, 0, 0.5213], ["Sn", "1c", 0.5, 0, 0.8648], ["Sn", "1d", 0.5, 0.5, 0.0423], ["Sn", "1d", 0.5, 0.5, 0.3411]], "relaxed_in": "r²SCAN", "starting_structure": "a calculated one from the Alexandria database"}, "values": {"sites": null}, "ground_state": {"method": "r²SCAN", "program": "dft", "energy_above_hull_meV_per_atom": 34, "magnetic_order": "none"}, "notes_on_the_results": {"notes": ["The gradients are for atoms at rest. Vzz is the tensor's principal value of largest size, in 10²¹ V/m², and η its asymmetry. A site's number counts its element's sites in the structure's order. None is given as a value, since a gradient at Rh didn't settle.", "The gradient at Rh didn't settle, since its Vzz of about +0.65 changes by 0.21 on a coarser mesh of k-points.", "Vzz at other sites: Y1 +1.51, Y2 +0.90, Y3 +0.55, Y4 +2.74, Sn1 −14.0, Sn2 +7.80, Sn3 +19.2, Sn4 +21.8, Sn5 +17.9 (with η = 0.98, so of unsure sign), Sn6 +24.2, Sn7 +17.2, Sn8 −15.7.", "At another element's site that isn't called unsure, a coarser mesh of k-points may change the gradient by up to a quarter, or by 0.04 × 10²¹ V/m² where it is small."]}, "run_times": {"this_property": ["r²SCAN single point with electric field gradients, 2 runs (13 atoms): 20 s (256 k-points) and 30 s (576 k-points) on 16 vCPUs (AMD EPYC)."]}}